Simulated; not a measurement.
{"material": "amorphous Al₀.₈Nd₀.₂O₁.₅ on GaN", "family": "amorphous insulators on GaN and silicon carbide", "design": {"channel": "GaN", "host": "Al", "guest": "Nd", "share": 0.2, "nitrogen": 0}, "what": "one cell of amorphous Al₀.₈Nd₀.₂O₁.₅", "formula": "Al37Nd9O69", "method": "Quenched from the melt with the learned potential PET-MAD, which also gave the vibrations, and relaxed with its cell in r²SCAN (our DFT code). The gap with vibrations is from one snapshot, so its difference from the gap at rest is noisy. A gap is at Γ. It passes over one filled level for every 20 anions, and up to as many empty ones that are spread over fewer than ten atoms. Our DFT code is version 0.2.0, and VASP is version 6.6.1, in our patched build r10. PET-MAD gives forces in two ways, as the gradient of its energy and by a quicker direct prediction, which needn't agree with it. This cell was quenched with the gradient, and the glasses in the method's own check against measurements with the direct forces. The optical permittivity is from r²SCAN in VASP.", "check_against_measurements": {"summary": "Barriers for holes were compared with 18 photoemission values from three groups, mostly of simple oxides on GaN. A change of insulator within one group's values was 0.63 eV off, against 1.03 eV for predicting no change, but among the metal oxides alone it was hardly better than predicting no change. Barriers for electrons failed the same check (1.6 eV off, no better than no change), and oxynitrides, the interface's own dipole and the other properties are unchecked.", "properties": {"barrier for holes": {"bar": "missed, with an error in a change of 0.63 eV, where 0.5 was allowed and predicting no change gives 1.03", "least_change_taken_as_resolved": "0.65 eV"}}, "failed": {"barrier for electrons": "an error in a change of 1.63 eV, against a bar of 0.50 and 1.60 for predicting no change"}}, "known_limit": "Against 12 measured cases on GaN and SiC, ten of this method's conduction edges were within about 0.8 eV, as often high as low. MgO's was about 3 eV too low, and that of an oxide of Al and Ti 1.5 eV too high. So a change in the barrier for electrons between insulators was no better than predicting none. Where our DFT code holds a lanthanide's 4f shell in the core, it uses pslibrary's PAW files with an added f projector. That projector was set by agreement with VASP, so a repeat in VASP isn't wholly independent.", "caveats": ["The learned potential treated Nd as La. DFT has Nd with its 4f shell in the core, so the edges leave out any 4f levels.", "By our own rule, a cell is partly crystallised if its cations' strongest Bragg peak is over half a perfect crystal's. Glassy ones have 0.15 to 0.4 of it, and some lie between.", "The hybrid's gaps of these glasses can miss those of real films by about 2 eV either way. Silica's is 9.9 eV against a measured 8.9 (Afanas'ev and Stesmans, 2000), and MgO's barriers on GaN are 2.3 eV for holes and 0.1 for electrons, against a measured 1.2 and 2.8 (Supardan and colleagues, 2019)."], "quench_ps": 13.8, "partly_crystallised": false, "density_g_cm3": 3.883, "optical_permittivity_zz": 2.936, "gap_ev": {"r2scan": 3.827, "hse06": 4.837, "dielectric_dependent_pbe0": 6.418, "dielectric_dependent_pbe0_with_vibrations": 6.072}, "cations": {"Al": {"anions_around": 4.378, "median_bond_angstrom": 1.785}, "Nd": {"anions_around": 6.444, "median_bond_angstrom": 2.41}}, "largest_force_left_ev_angstrom": 0.035, "structure_from_learned_potential": {"lattice_angstrom": [[11.376, 0.0, 0.0], [0.0, 11.376, 0.0], [0.0, 0.0, 11.376]], "sites_fractional": [["O", 0.6976, 0.5055, 0.9565], ["Al", 0.3109, 0.8369, 0.0521], ["Al", 0.0216, 0.7883, 0.6114], ["O", 0.2913, 0.49, 0.7422], ["O", 0.3246, 0.2486, 0.1534], ["O", 0.8965, 0.4374, 0.6233], ["O", 0.3295, 0.2639, 0.7633], ["Al", 0.0908, 0.4472, 0.2856], ["O", 0.3322, 0.0821, 0.5605], ["O", 0.8227, 0.5402, 0.1319], ["O", 0.7613, 0.0791, 0.2464], ["O", 0.002, 0.0051, 0.0657], ["O", 0.6459, 0.549, 0.6924], ["O", 0.0672, 0.5893, 0.2206], ["O", 0.8082, 0.6809, 0.8463], ["Al", 0.3427, 0.4417, 0.454], ["Nd", 0.2493, 0.8975, 0.717], ["O", 0.1342, 0.2228, 0.6106], ["O", 0.5193, 0.2151, 0.5594], ["Nd", 0.2174, 0.7982, 0.3673], ["Al", 0.7206, 0.1663, 0.093], ["Al", 0.6086, 0.0361, 0.254], ["Al", 0.7802, 0.3781, 0.006], ["Nd", 0.5323, 0.7169, 0.5569], ["Al", 0.4669, 0.2527, 0.0939], ["O", 0.722, 0.5499, 0.4732], ["Al", 0.6018, 0.5139, 0.8341], ["Al", 0.6556, 0.1761, 0.6205], ["Al", 0.7977, 0.6249, 0.9983], ["O", 0.7911, 0.301, 0.1467], ["O", 0.5612, 0.6367, 0.2128], ["O", 0.096, 0.3343, 0.7927], ["O", 0.2624, 0.879, 0.2035], ["O", 0.7343, 0.9226, 0.7417], ["O", 0.9723, 0.6762, 0.0085], ["Al", 0.2031, 0.3386, 0.0549], ["O", 0.5752, 0.8178, 0.8306], ["O", 0.2369, 0.6863, 0.0819], ["O", 0.0155, 0.9225, 0.3058], ["Al", 0.0019, 0.9816, 0.445], ["O", 0.0435, 0.8165, 0.7586], ["Al", 0.5752, 0.2321, 0.8655], ["O", 0.5714, 0.1484, 0.152], ["O", 0.4269, 0.9956, 0.7946], ["Al", 0.1796, 0.1219, 0.5005], ["O", 0.7253, 0.3096, 0.6314], ["O", 0.6243, 0.8904, 0.2195], ["O", 0.9254, 0.9025, 0.5545], ["Al", 0.2008, 0.3633, 0.6695], ["Al", 0.4468, 0.9916, 0.4922], ["Al", 0.9136, 0.5759, 0.25], ["Al", 0.5873, 0.7698, 0.1349], ["O", 0.1307, 0.3281, 0.199], ["O", 0.4791, 0.5929, 0.8884], ["O", 0.78, 0.0492, 0.0145], ["Al", 0.9594, 0.7329, 0.8589], ["O", 0.5255, 0.3916, 0.1313], ["Al", 0.1031, 0.6163, 0.069], ["Al", 0.5729, 0.9642, 0.7519], ["O", 0.6123, 0.1264, 0.7605], ["O", 0.1493, 0.2106, 0.9962], ["Nd", 0.1681, 0.0633, 0.1594], ["Nd", 0.8564, 0.2362, 0.3365], ["O", 0.8997, 0.3862, 0.9172], ["O", 0.5293, 0.3746, 0.8204], ["Al", 0.0296, 0.4491, 0.8798], ["Al", 0.3736, 0.3978, 0.8339], ["O", 0.9699, 0.1196, 0.8312], ["O", 0.2298, 0.4418, 0.3502], ["O", 0.686, 0.2587, 0.9646], ["O", 0.7616, 0.0832, 0.5582], ["O", 0.2214, 0.1668, 0.3596], ["Al", 0.7414, 0.4624, 0.6056], ["O", 0.4219, 0.3375, 0.3601], ["Al", 0.8111, 0.68, 0.4668], ["O", 0.3288, 0.3988, 0.9805], ["Al", 0.529, 0.2337, 0.4049], ["O", 0.4541, 0.1853, 0.9512], ["O", 0.4581, 0.7751, 0.0507], ["Nd", 0.4104, 0.5645, 0.083], ["O", 0.9362, 0.6658, 0.5651], ["O", 0.7137, 0.7554, 0.0388], ["O", 0.5165, 0.077, 0.3747], ["Nd", 0.8571, 0.8964, 0.1649], ["O", 0.14, 0.4952, 0.5934], ["Al", 0.913, 0.022, 0.9389], ["O", 0.3671, 0.5815, 0.5072], ["O", 0.3914, 0.8536, 0.4534], ["Al", 0.113, 0.1815, 0.8529], ["O", 0.0189, 0.5809, 0.7936], ["Al", 0.4381, 0.7407, 0.8543], ["O", 0.3166, 0.3393, 0.5599], ["O", 0.9425, 0.4422, 0.3312], ["O", 0.1157, 0.4726, 0.0086], ["O", 0.6661, 0.2913, 0.3752], ["O", 0.3824, 0.7173, 0.6992], ["Al", 0.3789, 0.2149, 0.6267], ["Al", 0.7678, 0.9283, 0.5902], ["Al", 0.7352, 0.8193, 0.8665], ["Al", 0.3494, 0.0752, 0.9012], ["O", 0.1456, 0.9652, 0.5043], ["Al", 0.2687, 0.6083, 0.6355], ["O", 0.8805, 0.8719, 0.9152], ["O", 0.5531, 0.9455, 0.5962], ["Nd", 0.9269, 0.2288, 0.6577], ["O", 0.1681, 0.7306, 0.5817], ["O", 0.8556, 0.696, 0.3204], ["O", 0.2129, 0.071, 0.82], ["Nd", 0.6584, 0.468, 0.26], ["Al", 0.002, 0.5443, 0.6409], ["O", 0.301, 0.8032, 0.894], ["O", 0.3134, 0.9963, 0.0277], ["Al", 0.2726, 0.293, 0.2915], ["O", 0.7231, 0.7972, 0.5152], ["O", 0.9895, 0.1341, 0.4568]]}, "structure_after_r2scan": {"lattice_angstrom": [[11.558, 0.108, 0.282], [0.108, 10.901, 0.329], [0.282, 0.329, 11.558]], "sites_fractional": [["O", 0.6989, 0.5012, 0.9645], ["Al", 0.3047, 0.8362, 0.0548], ["Al", 0.0435, 0.8215, 0.5894], ["O", 0.302, 0.4854, 0.7422], ["O", 0.3214, 0.224, 0.1608], ["O", 0.9081, 0.4572, 0.6342], ["O", 0.3287, 0.2527, 0.7828], ["Al", 0.0818, 0.4413, 0.2885], ["O", 0.3297, 0.0591, 0.5642], ["O", 0.8126, 0.5617, 0.1422], ["O", 0.7414, 0.0793, 0.2555], ["O", 0.0105, 0.9701, 0.0666], ["O", 0.6528, 0.5561, 0.6971], ["O", 0.0576, 0.5843, 0.2101], ["O", 0.8086, 0.6795, 0.842], ["Al", 0.3235, 0.428, 0.4619], ["Nd", 0.2448, 0.8937, 0.7255], ["O", 0.1389, 0.2113, 0.627], ["O", 0.5176, 0.2037, 0.5672], ["Nd", 0.2678, 0.7529, 0.375], ["Al", 0.7167, 0.1568, 0.1007], ["Al", 0.5969, 0.0255, 0.26], ["Al", 0.7819, 0.3632, 0.9918], ["Nd", 0.5555, 0.7055, 0.551], ["Al", 0.4577, 0.237, 0.0921], ["O", 0.741, 0.5683, 0.481], ["Al", 0.6094, 0.5138, 0.8408], ["Al", 0.6602, 0.1881, 0.6121], ["Al", 0.7989, 0.6302, 0.9977], ["O", 0.7822, 0.2988, 0.1386], ["O", 0.5487, 0.6259, 0.209], ["O", 0.0991, 0.3352, 0.7967], ["O", 0.2423, 0.8648, 0.2122], ["O", 0.7264, 0.9171, 0.7247], ["O", 0.9707, 0.675, 0.9921], ["Al", 0.1975, 0.3397, 0.0524], ["O", 0.5658, 0.8332, 0.8383], ["O", 0.2331, 0.6805, 0.0722], ["O", 0.9739, 0.0252, 0.3067], ["Al", 0.9926, 0.0238, 0.4537], ["O", 0.05, 0.8295, 0.7402], ["Al", 0.5825, 0.2223, 0.8671], ["O", 0.5658, 0.1332, 0.1463], ["O", 0.4228, 0.0371, 0.7654], ["Al", 0.1912, 0.1188, 0.5155], ["O", 0.7405, 0.3167, 0.622], ["O", 0.6253, 0.8766, 0.2265], ["O", 0.9181, 0.9164, 0.546], ["Al", 0.2121, 0.3527, 0.6807], ["Al", 0.4487, 0.9775, 0.4928], ["Al", 0.9068, 0.5789, 0.2508], ["Al", 0.5832, 0.7691, 0.1325], ["O", 0.1389, 0.3309, 0.1991], ["O", 0.485, 0.5942, 0.8913], ["O", 0.7935, 0.0378, 0.0385], ["Al", 0.9572, 0.7404, 0.8421], ["O", 0.5145, 0.3804, 0.1198], ["Al", 0.0972, 0.6185, 0.0608], ["Al", 0.5696, 0.9684, 0.7405], ["O", 0.6255, 0.1272, 0.7556], ["O", 0.147, 0.2066, 0.002], ["Nd", 0.1588, 0.056, 0.1653], ["Nd", 0.8359, 0.225, 0.3523], ["O", 0.9022, 0.3908, 0.9083], ["O", 0.5349, 0.373, 0.8236], ["Al", 0.0318, 0.4576, 0.8754], ["Al", 0.3796, 0.3919, 0.8395], ["O", 0.9666, 0.1255, 0.8478], ["O", 0.2132, 0.4378, 0.3604], ["O", 0.694, 0.2419, 0.957], ["O", 0.7413, 0.0878, 0.5278], ["O", 0.2073, 0.159, 0.3693], ["Al", 0.7576, 0.4763, 0.6098], ["O", 0.4044, 0.3303, 0.3606], ["Al", 0.8339, 0.6967, 0.4643], ["O", 0.3281, 0.3959, 0.984], ["Al", 0.5169, 0.2339, 0.4138], ["O", 0.4587, 0.1752, 0.9515], ["O", 0.4487, 0.7801, 0.0699], ["Nd", 0.4092, 0.565, 0.0781], ["O", 0.9663, 0.6859, 0.5463], ["O", 0.7017, 0.7603, 0.0239], ["O", 0.5073, 0.0759, 0.3774], ["Nd", 0.8565, 0.9101, 0.1972], ["O", 0.1576, 0.4924, 0.595], ["Al", 0.9187, 0.0094, 0.9506], ["O", 0.369, 0.5749, 0.4969], ["O", 0.4188, 0.8374, 0.4378], ["Al", 0.1068, 0.1768, 0.8649], ["O", 0.0295, 0.5925, 0.7821], ["Al", 0.4414, 0.7406, 0.8381], ["O", 0.3249, 0.3162, 0.5741], ["O", 0.9324, 0.4327, 0.3294], ["O", 0.1118, 0.4724, 0.9998], ["O", 0.6484, 0.3014, 0.3777], ["O", 0.3935, 0.716, 0.692], ["Al", 0.3864, 0.1766, 0.6562], ["Al", 0.7663, 0.9341, 0.5777], ["Al", 0.7311, 0.8235, 0.8616], ["Al", 0.3405, 0.0873, 0.8954], ["O", 0.1246, 0.9656, 0.5143], ["Al", 0.2838, 0.6076, 0.6333], ["O", 0.8754, 0.8788, 0.8885], ["O", 0.5435, 0.9252, 0.5976], ["Nd", 0.9383, 0.247, 0.6738], ["O", 0.1906, 0.7378, 0.5761], ["O", 0.8784, 0.7159, 0.3177], ["O", 0.2045, 0.0615, 0.8271], ["Nd", 0.6501, 0.4508, 0.228], ["Al", 0.0213, 0.5589, 0.6337], ["O", 0.3138, 0.8089, 0.8911], ["O", 0.3037, 0.9987, 0.0254], ["Al", 0.2682, 0.2847, 0.2912], ["O", 0.7287, 0.8075, 0.5011], ["O", 0.9668, 0.1736, 0.4908]]}, "run_times": ["r²SCAN and HSE06 on the channel's crystal in our DFT code (4 atoms): 11 s on 16 vCPUs (Intel Xeon).", "melt and quench of the insulator on the channel with PET-MAD, 10 runs (302 atoms): 724 to 2,618 s each on 16 vCPUs (AMD EPYC, Intel Xeon).", "r²SCAN relaxation of the stack in our DFT code, 10 runs (392 atoms): 469 to 1,526 s each on 16 vCPUs (AMD EPYC, Intel Xeon).", "melt, quench and vibrations of the glass with PET-MAD, on its energy's gradient, 6 runs (115 atoms): 3,627 to 3,780 s each on 4 vCPUs (AMD EPYC).", "r²SCAN relaxation of the glass in our DFT code, 6 runs (115 atoms): 89 to 259 s each on 16 vCPUs (AMD EPYC, Intel Xeon).", "levels of the glass in our DFT code, once with HSE06 and twice with dielectric-dependent PBE0, 6 runs (115 atoms): 187 to 469 s each on 16 vCPUs (AMD EPYC, Intel Xeon)."]}